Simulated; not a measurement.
{"formula": "Fe2GeO4", "space_group": "Fd-3m", "property": "relaxed structure and ground state", "method": {"name": "r²SCAN", "program": "VASP 6.6.1", "in_general": "The crystal is relaxed with density functional theory in VASP, a plane-wave PAW code, using r²SCAN, a meta-GGA functional, with spin. DFT starts from a learned potential's guess (PET-MAD or PET-OMat) where that lies near the starting structure, and from the starting structure too where the guess goes far. A few collinear magnetic orders are tried wherever a moment survives, and the relaxation keeps the starting symmetry unless such an order lowers it. All this is at 0 K, for perfectly ordered crystals, without zero-point energy, spin–orbit coupling, a Hubbard U or long-range dispersion forces. VASP gives the energies, forces and stresses, and our own optimiser moves the atoms and the cell, with the stress corrected for the finite cutoff.", "caveats": ["In our tests r²SCAN made most magnetic metals' net moments too large, a few by over half. A weak moment can be several times too large, and even a large one may not be real.", "The ground state's runs didn't search the filling of the open d or f shell, so a state of lower energy, perhaps with a gap, may have been missed."]}, "notes": ["In our tests r²SCAN made most magnetic metals' net moments too large, a few by over half. A weak moment can be several times too large, and even a large one may not be real."], "caution": "Some of these results are doubtful; see the notes after them.", "structure": {"origin_choice": 2, "cell": {"a": 8.393}, "sites": [["Fe", "16c", 0, 0, 0], ["Ge", "8b", 0.375, 0.375, 0.375], ["O", "32e", 0.2523, 0.2523, 0.2523]], "relaxed_in": "r²SCAN", "starting_structure": "a measured one from the Crystallography Open Database", "before_relaxation": {"space_group": "Fd-3m", "origin_choice": 2, "cell": {"a": 8.413}, "sites": [["Fe", "16c", 0, 0, 0], ["Ge", "8b", 0.375, 0.375, 0.375], ["O", "32e", 0.2534, 0.2534, 0.2534]]}}, "values": {"volume_Å3_per_atom": 10.56, "density_g_per_cm3": 5.58, "formation_energy_eV_per_atom": -1.545, "cohesive_energy_eV_per_atom": 5.03, "band_gap_eV": 0.0, "magnetic_order": "ferromagnetic", "net_spin_moment_μB_per_formula_unit": 8.0, "largest_atomic_spin_moment_μB": 3.49}, "measured": ["Measured at an unlisted temperature: a = 8.413 Å (Welch et al., Mineralogical Magazine, 2001; COD 9009520). The relaxed volume is 0.7% smaller. In the measured cell, the relaxed fractional coordinates put every atom within 0.02 Å of its measured place."], "notes_on_the_results": {"notes": ["Relaxed Fe₂GeO₄: space group Fd-3m, 14 atoms in the primitive cell, 10.56 Å³ per atom, 5.58 g/cm³", "Neighbours: Fe has 6 O at 2.12 Å [FeO₆ octahedron]. Ge has 4 O at 1.78 Å [GeO₄ tetrahedron]. O has 1 Ge at 1.78 Å and 3 Fe at 2.12 Å. The shortest Fe–Fe distance is 2.97 Å, Fe–Ge 3.48 Å and Ge–Ge 3.63 Å.", "Formation energy: −1.545 eV per atom, from ferromagnetic bcc Fe (space group Im-3m), Ge (space group Fd-3m) and O₂ molecules.", "Magnetism: undecided, since the lowest states are too close to rank with confidence. One has opposed spins and no net moment, and the results here are for another, which is ferromagnetic, with a net moment of 8.00 μB per formula unit (μ₀M = 1.262 T). The moments within atomic spheres, whose radii are about 0.4 of each atom's shortest bond and so grow with it, are Fe 3.49 and 3.46; O 0.13 μB.", "This is the lowest state found from six collinear starts. On the structure to which parallel spins first relaxed, rougher runs with fewer k-points give the states these energies in meV per Fe, by the share of Fe–Fe pairs that are opposed: 1/4 at 2.97 Å and half at 5.14 Å, −3.3; parallel, 0; 1/3 at 2.97 Å and 2/3 at 5.14 Å, +14.7; 2/3 at 2.97 Å and 1/3 at 5.14 Å, +17.8. With each relaxed and with the full k-points, the best other state lies 3.0 meV per Fe higher. The list leaves out further states, from +31 up.", "Parallel spins gain 7.6 meV per Fe by a distortion that changes the crystal's symmetry, to which an opposed order led, and the comparison allows for that.", "That distortion strains the crystal by up to 0.8% and shifts atoms by up to 0.01 Å, which is averaged out in the structure above.", "Band gap (r²SCAN): none, as the valence and conduction bands overlap, by at least 0.19 eV. The density of states at the Fermi level, averaged over about 0.1 eV, is 0.22 per eV per atom. Its spin polarisation is 97%, in favour of the minority spin. It isn't a half-metal: the majority spin has a gap of 1.60 eV, but the Fermi level lies 0.20 eV above it."]}, "run_times": {"this_calculation": ["VASP, r²SCAN single point, 8 runs: from 2.1 min (14 atoms, 5×5×5 k-mesh, light settings) to 1.8 h (28 atoms, 64 k-points, spin-polarised, light settings) on 4 vCPUs, summing to 3.3 h.", "VASP, r²SCAN single point, 7 runs (spin-polarised): from 7.1 min (28 atoms, 64 k-points, light settings) to 36 min (28 atoms, 256 k-points) on 16 vCPUs, summing to 1.8 h.", "The learned potential PET-OMat, finite-difference Hessian to precondition DFT's relaxation, 3 runs: from 8 s (14 atoms) to 9 s (28 atoms) on 4 vCPUs, summing to 26 s.", "VASP, r²SCAN relaxation, 2 runs (spin-polarised): 6.3 min (14 atoms, 5×5×5 k-mesh, 2 steps) and 24 min (28 atoms, 32 k-points, 3 steps) on 16 vCPUs.", "VASP, r²SCAN relaxation (28 atoms, 196 k-points, spin-polarised, 2 steps): 64 min on 32 vCPUs (Intel Xeon).", "VASP, r²SCAN single point with band energies (14 atoms, 7×7×7 k-mesh, bands at 398 k-points, spin-polarised): 34 min on 16 vCPUs (AMD EPYC).", "Together these used 94 vCPU-hours."]}}